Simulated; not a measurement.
{"material": "amorphous Si₈₁Sr₁₉ oxynitride with 56% N", "family": "silicate glasses and oxynitrides", "design": {"base": "Si", "second": "Sr", "second_percent": 19, "third": null, "third_percent": 0, "fourth": null, "fourth_percent": 0, "nitrogen": 56}, "nominal_atomic_percent": {"N": 32.8, "O": 25.77, "Si": 33.55, "Sr": 7.87}, "method": "One cell of this glass, which learned potentials quenched from the melt and DFT then relaxed. One cell's values scatter about the glass's. Springs kept the hot anions from pairing. So fast a quench leaves more disorder than a real glass has, and the composition may really crystallise or unmix. VASP then calculated the cells in r²SCAN+rVV10 at one k-point, without spin. A cell counts as relaxed if no force is over 0.15 eV/Å. A learned potential proposes how the ions follow a strain or a field, and directions in which it slides are pinned. That can leave one cell's modulus a fifth too high. The moduli are Voigt's averages, an upper bound. Neighbours are counted within 1.32 times the cation's usual distance to its three nearest anions, and their means are over the cations. The mean bond length averages each kind of bond's median. The formation energy is from the elements' crystals and molecules, whose runs had their own cutoff and k-meshes, with no correction. The electrons' responses are plain r²SCAN's. The spectrum is of independent electrons on a finer mesh, with the empty bands raised by HSE06's shift. Tauc's line is fitted where α is 30,000 to 200,000 per cm, and no gap is given where it ends well below the cells' lowest transitions. The index is at 633 nm, from ε∞ in a finite field, with that spectrum's dispersion.", "check_against_measurements": {"summary": "Against measurements on dense films and bulk glasses of oxides and oxynitrides, this method's mean error, and its root-mean-square error in a change, were: density 1% low and 5% (45 cases); Young's modulus 18% low and 21% (29 cases); index 1% high and 3% (34 cases); dielectric constant κ 3% low and 37% (76 cases); Tauc gap 13% low and 23% (31 cases, and 1 with no value). Over amorphous materials of all sorts, they were 1% high and 2% for 50 bond lengths, and 1% high and 13% for 53 coordination numbers. No formation energy or thermal conductivity was compared.", "properties": {"density": {"bar": "met", "least_change_taken_as_resolved": "12%"}, "Young's modulus": {"bar": "missed, with an error in a change of 21% (23% among films), against a bar of 11% and 64% for predicting no change", "least_change_taken_as_resolved": "26%"}, "refractive index": {"bar": "missed, with an error in a change of 4.1% among films, against a bar of 3.5% and 19% for predicting no change", "least_change_taken_as_resolved": "7%"}, "dielectric constant κ": {"bar": "missed, with an error in a change of 37% (45% among films), against a bar of 15% and 90% for predicting no change", "least_change_taken_as_resolved": "45%"}, "Tauc gap": {"bar": "missed, with an error in a change of 23%, against a bar of 9% and 39% for predicting no change", "least_change_taken_as_resolved": "26%"}, "mean bond length": {"bar": "missed, with an error in a change of 2.7% among films, against a bar of 2% and 22% for predicting no change", "least_change_taken_as_resolved": "4%"}, "mean coordination number": {"bar": "missed, with an error in a change of 13% (15% among films), against a bar of 10% and 69% for predicting no change", "least_change_taken_as_resolved": "17%"}}}, "atoms_in_the_cell": {"N": 34, "O": 27, "Si": 35, "Sr": 8}, "density_g_per_cm3": 3.157, "youngs_modulus_gpa": 143.306, "mean_coordination": 4.465, "mean_bond_length_angstrom": 1.977, "formation_energy_ev_per_atom": -1.953, "static_dielectric_constant": 8.028, "refractive_index": 1.82, "tauc_gap_ev": 4.497, "bulk_modulus_gpa": 101.411, "shear_modulus_gpa": 56.666, "electronic_dielectric_constant": 3.228, "hse06_gap_between_levels_at_gamma_ev": 3.875, "failures": [], "structure_from_the_learned_potential": {"cubic_cell_side_angstrom": 11.079, "positions_angstrom": {"N": [[7.497, 10.434, 4.283], [9.951, 1.686, 7.205], [8.935, 2.252, 2.675], [3.377, 10.721, 8.03], [9.991, 5.004, 2.965], [10.064, 8.439, 10.276], [9.476, 0.32, 10.441], [0.279, 8.451, 2.32], [2.886, 9.463, 1.207], [7.476, 4.906, 2.916], [2.529, 3.194, 9.12], [5.273, 6.363, 3.186], [4.773, 3.668, 10.715], [1.651, 7.357, 0.116], [5.536, 4.343, 5.141], [2.663, 7.541, 3.05], [2.853, 0.694, 10.661], [7.485, 10.09, 10.313], [2.569, 2.943, 1.059], [4.947, 3.984, 7.888], [0.059, 4.292, 7.866], [0.427, 2.247, 10.775], [7.258, 2.183, 10.659], [9.023, 4.149, 6.22], [4.805, 9.711, 10.237], [10.305, 0.703, 4.676], [3.242, 5.488, 1.267], [5.866, 1.434, 3.801], [4.991, 3.741, 2.432], [0.642, 2.752, 3.192], [0.949, 10.537, 6.463], [9.119, 6.393, 7.912], [6.838, 5.924, 7.182], [1.364, 2.284, 6.411]], "O": [[8.678, 7.397, 2.589], [3.329, 1.962, 3.399], [6.844, 7.635, 9.468], [1.47, 8.915, 8.813], [2.474, 4.598, 6.769], [9.006, 9.627, 1.438], [8.929, 3.373, 9.001], [3.479, 5.741, 9.594], [0.408, 6.679, 6.465], [7.4, 1.444, 6.014], [8.511, 6.522, 5.018], [7.399, 5.203, 9.944], [4.442, 7.451, 0.302], [0.574, 6.563, 9.087], [1.702, 0.53, 2.136], [5.898, 9.533, 7.884], [0.771, 0.393, 8.88], [0.599, 10.519, 0.133], [5.131, 1.199, 9.534], [5.151, 1.445, 1.192], [8.952, 10.413, 6.505], [5.194, 10.964, 5.856], [8.872, 4.12, 0.632], [3.941, 8.668, 6.227], [5.662, 9.165, 1.77], [9.761, 9.175, 4.129], [7.626, 0.818, 8.359]], "Si": [[5.854, 4.784, 3.546], [8.105, 3.704, 10.319], [10.809, 6.019, 7.805], [9.077, 10.464, 4.862], [9.776, 8.668, 2.536], [8.423, 5.671, 6.434], [0.238, 1.011, 6.262], [4.857, 2.073, 2.752], [1.761, 8.184, 1.72], [0.016, 0.719, 10.292], [5.754, 4.73, 6.7], [6.525, 0.543, 4.985], [7.577, 6.332, 8.704], [7.93, 0.688, 9.907], [5.549, 2.139, 10.796], [3.126, 6.531, 10.982], [1.969, 2.085, 2.473], [3.992, 4.114, 9.212], [1.593, 10.39, 7.994], [8.738, 5.993, 3.484], [3.989, 0.02, 9.599], [2.08, 2.289, 10.545], [1.584, 3.506, 7.586], [9.185, 9.709, 10.821], [6.29, 9.234, 9.438], [4.467, 9.085, 0.707], [3.752, 6.44, 2.605], [8.798, 3.884, 2.344], [0.535, 8.006, 9.912], [8.515, 0.826, 7.032], [4.552, 9.942, 6.999], [9.722, 3.361, 7.536], [10.333, 1.863, 3.456], [3.94, 3.959, 1.119], [2.046, 10.836, 0.767]], "Sr": [[3.911, 2.313, 5.937], [2.755, 6.846, 7.447], [1.017, 8.685, 4.845], [5.551, 8.678, 4.201], [0.417, 4.515, 5.023], [6.864, 6.821, 0.977], [7.328, 0.307, 1.97], [0.368, 4.556, 0.892]]}}, "structure_relaxed_by_dft": {"cubic_cell_side_angstrom": 11.088, "positions_angstrom": {"N": [[7.506, 10.436, 4.29], [9.962, 1.688, 7.2], [8.938, 2.25, 2.653], [3.376, 10.737, 8.048], [9.995, 5.014, 2.946], [10.071, 8.438, 10.281], [9.487, 0.316, 10.442], [0.27, 8.404, 2.327], [2.879, 9.468, 1.226], [7.481, 4.902, 2.911], [2.532, 3.204, 9.135], [5.282, 6.356, 3.203], [4.779, 3.665, 10.716], [1.665, 7.363, 0.101], [5.568, 4.318, 5.148], [2.658, 7.522, 3.048], [2.855, 0.696, 10.689], [7.491, 10.095, 10.325], [2.571, 2.955, 1.07], [4.989, 3.927, 7.9], [0.055, 4.303, 7.864], [0.431, 2.259, 10.791], [7.27, 2.187, 10.666], [9.024, 4.159, 6.215], [4.804, 9.722, 10.261], [10.318, 0.709, 4.668], [3.269, 5.498, 1.256], [5.847, 1.4, 3.799], [5.001, 3.743, 2.434], [0.627, 2.768, 3.198], [0.955, 10.564, 6.471], [9.124, 6.4, 7.907], [6.832, 5.928, 7.184], [1.371, 2.305, 6.414]], "O": [[8.666, 7.412, 2.592], [3.323, 2.006, 3.424], [6.84, 7.641, 9.481], [1.469, 8.928, 8.82], [2.495, 4.63, 6.817], [9.031, 9.65, 1.443], [8.944, 3.362, 9.0], [3.505, 5.742, 9.59], [0.405, 6.692, 6.465], [7.406, 1.445, 6.012], [8.501, 6.527, 5.012], [7.409, 5.206, 9.939], [4.451, 7.468, 0.3], [0.581, 6.571, 9.085], [1.714, 0.551, 2.154], [5.883, 9.539, 7.907], [0.77, 0.393, 8.903], [0.587, 10.545, 0.165], [5.142, 1.19, 9.549], [5.16, 1.455, 1.192], [8.965, 10.423, 6.505], [5.202, 10.979, 5.875], [8.879, 4.13, 0.617], [3.939, 8.69, 6.227], [5.667, 9.17, 1.791], [9.778, 9.197, 4.124], [7.636, 0.807, 8.365]], "Si": [[5.864, 4.775, 3.553], [8.115, 3.702, 10.311], [10.813, 6.028, 7.808], [9.091, 10.484, 4.86], [9.78, 8.668, 2.539], [8.42, 5.682, 6.432], [0.247, 1.026, 6.257], [4.854, 2.077, 2.761], [1.757, 8.175, 1.718], [0.012, 0.732, 10.313], [5.78, 4.695, 6.713], [6.528, 0.537, 4.989], [7.583, 6.346, 8.703], [7.937, 0.687, 9.917], [5.562, 2.145, 10.802], [3.145, 6.536, 10.981], [1.966, 2.109, 2.489], [4.007, 4.112, 9.206], [1.592, 10.41, 8.007], [8.737, 5.994, 3.479], [3.989, 0.022, 9.622], [2.085, 2.297, 10.563], [1.586, 3.521, 7.604], [9.2, 9.717, 10.833], [6.285, 9.243, 9.461], [4.465, 9.1, 0.725], [3.767, 6.438, 2.609], [8.804, 3.888, 2.328], [0.539, 8.01, 9.919], [8.523, 0.828, 7.036], [4.547, 9.961, 7.015], [9.73, 3.364, 7.529], [10.329, 1.878, 3.455], [3.953, 3.962, 1.117], [2.045, 10.849, 0.789]], "Sr": [[3.909, 2.29, 5.952], [2.737, 6.903, 7.467], [1.016, 8.689, 4.852], [5.589, 8.663, 4.228], [0.438, 4.551, 5.031], [6.845, 6.805, 0.975], [7.311, 0.282, 1.964], [0.368, 4.574, 0.883]]}}, "run_times": ["melt and quench on the learned potential PET-MAD-S 1.6 (with VASP's single points, to correct its pressure), 6 runs (97 to 104 atoms): 4,018 to 5,613 s each on 4 vCPUs (AMD EPYC).", "r²SCAN+rVV10 relaxation in VASP, 6 runs (97 to 104 atoms): 230 to 1,843 s each on 16 vCPUs (AMD EPYC, Intel Xeon).", "r²SCAN response to a field in VASP, 4 runs (99 to 104 atoms): 678 to 1,595 s each on 16 vCPUs (AMD EPYC, Intel Xeon).", "r²SCAN+rVV10 force constants in VASP, 4 runs (99 to 104 atoms): 420 to 611 s each on 16 vCPUs (AMD EPYC, Intel Xeon).", "r²SCAN+rVV10 elastic constants in VASP, 6 runs (97 to 104 atoms): 612 to 1,051 s each on 16 vCPUs (AMD EPYC, Intel Xeon).", "HSE06 levels in VASP, 4 runs (99 to 104 atoms): 110 to 238 s each on 16 vCPUs (AMD EPYC, Intel Xeon).", "r²SCAN optical spectrum in VASP, 4 runs (99 to 104 atoms): 435 to 900 s each on 16 vCPUs (AMD EPYC)."]}